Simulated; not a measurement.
{"formula": "KEuO2", "space_group": "P6_3/mmc", "property": "orbital make-up of the electronic states", "method": {"name": "r²SCAN, with Löwdin's projections of the states", "program": "our DFT code", "known_error": "In our tests on 61 crystals, our DFT code and VASP agreed within 0.05 eV on a centre and 1 point on a share nine times in ten, but another choice of orbitals often changes a share by 10 to 60% of itself, and typically moves a centre by 0.1 eV, or by 0.3 for an early metal's d and 0.7 for a metal's p."}, "notes": ["Our DFT code projects the states on free atoms' orbitals, made orthogonal by Löwdin's method, and our own script averages over energy, so counts and shares are approximate.", "A shell's centre is the mean energy of the middle 80% of its filled states, over all its element's atoms, and its marks are the means around their 10% and 90% points. Its count includes its share of the bonds, so a formally empty shell has one too.", "What a shell has below the lowest energy that is counted, as in the 2s bands of N, O and F, is left out, so its count can be short.", "Energies are from the valence-band top, and states are counted down to −12 eV, or −17 for K 3p. A shell may have gaps between its marks, so its centre is a mean and needn't be a level. Weight in a distant band can pull a mark far out, and the centre too.", "The shares of the highest filled and the lowest empty state are means over any states that are degenerate with them. Those within 0.3 eV can differ, since a flatter band nearby can outweigh that state.", "The rest of the states lies in shells that aren't named, such as most elements' outer s, or in no orbital, as between the atoms. Most metals' empty p shells aren't projected on, so their neighbours' counts and shares take in part of that weight.", "The d shell of Eu is wide enough to take in part of the neighbours' states, so its weight in the filled states can be too high.", "These states are calculated without spin–orbit coupling, which would split Eu 4f.", "The remaining notes are on the crystal's structure and ground state.", "r²SCAN puts Eu's filled 4f levels too high, which narrows the gap of a compound of divalent Eu or closes it, and its volume can be 5% too small. It also binds trivalent Eu too weakly, by about 0.6 eV for each Eu atom beyond its usual error, in our test against measurement.", "Beside the open 4f shell of trivalent Ce, Eu or Yb, the gap in r²SCAN usually opens at the 4f levels, and was 4 to 8 times too narrow in our tests on five oxides.", "r²SCAN can choose the wrong magnetic order, or give one to a crystal that really has none."], "caution": "The crystal's structure or ground state is in some doubt; see the notes after the results.", "structure": {"cell": {"a": 3.549, "c": 12.37}, "sites": [["K", "2c", "1/3", "2/3", 0.25], ["Eu", "2a", 0, 0, 0], ["O", "4f", "1/3", "2/3", 0.5939]], "relaxed_in": "r²SCAN", "starting_structure": "a guess, made by putting other elements into another crystal's structure, and relaxing or resizing it with learned potentials"}, "values": {"filled_shells": {"K 3p": {"electrons_per_atom": 5.9, "centre_eV": -13.57, "lower_mark_eV": -13.9, "upper_mark_eV": -13.4}, "Eu 5d": {"electrons_per_atom": 1.2, "centre_eV": -2.73, "lower_mark_eV": -3.3, "upper_mark_eV": -1.8}, "Eu 4f": {"electrons_per_atom": 6.2, "centre_eV": -1.18, "lower_mark_eV": -2.2, "upper_mark_eV": -0.5}, "O 2p": {"electrons_per_atom": 4.9, "centre_eV": -2.3, "lower_mark_eV": -3.1, "upper_mark_eV": -1.4}}, "shares_within_0.3_eV_of_the_valence_band_top_percent": {"Eu 4f": 59, "O 2p": 37, "Eu 5d": 2, "the rest": 3}, "shares_within_0.3_eV_of_the_conduction_band_bottom_percent": {"Eu 4f": 81, "O 2p": 16, "the rest": 2}, "shares_of_the_highest_filled_state_percent": {"Eu 4f": 52, "O 2p": 45, "the rest": 2}, "shares_of_the_lowest_empty_state_percent": {"Eu 4f": 88, "O 2p": 10, "the rest": 2}, "other_spins_edge_below_the_valence_band_top_eV": 1.43, "other_spins_edge_above_the_conduction_band_bottom_eV": 3.18, "top_and_bottom_have_opposite_spins": false}, "ground_state": {"method": "r²SCAN", "program": "our DFT code", "energy_above_hull_meV_per_atom": 5, "magnetic_order": "ferromagnetic", "kind_of_order_is_decided_in_this_method": false}, "notes_on_the_results": {"notes": ["The highest energy at which K 3p holds most of the states is −13.35 eV, and the next band begins 9.60 eV above that.", "The remaining notes are on the crystal's structure and ground state.", "The crystal lies 5 meV per atom above another structure of this formula, one from the Materials Project in space group R-3m.", "Its Eu has a moment of about 6 μB, which marks it as trivalent, or nearly so. The real trivalent ion has no moment in its ground state, since its orbital moment, which is left out here, cancels its spin. r²SCAN also puts its one empty majority-spin 4f level at or just above the Fermi level, which closes any real gap or makes it far too narrow.", "The magnetic order is undecided, since the lowest states are too close to rank with confidence."]}, "run_times": {"this_property": ["Our DFT code, r²SCAN single point with density of states (8 atoms, 300 k-points, 1,620-point k-mesh for the density of states, spin-polarised): 9 s on 16 vCPUs (AMD EPYC)."]}}